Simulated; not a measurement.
{"formula": "BaCu2P2S6", "space_group": "P-1", "property": "Bader charges", "method": {"name": "r²SCAN, with Bader's analysis of the density", "program": "our DFT code", "known_error": "In our tests on over 100 crystals, our DFT code's and VASP's mean charges of an element differed by 0.01 e in the median, and by about 0.3 e at most, in perchlorates, where our DFT code's match a calculation with all the electrons."}, "notes": ["A Bader charge is not an oxidation state: in a salt it's usually smaller, and in an alloy it also counts how the atoms share the space.", "Our own script averages the atoms' charges, and gives any maximum of the density on a bond between two like atoms of a non-metal or metalloid to those atoms.", "The remaining notes are on the crystal's structure and ground state.", "r²SCAN puts Cu's and Ag's filled d levels too high, so such a compound's gap is typically 0.6 to 1.1 eV too narrow, and can close."], "values": {"mean_charges_e": {"Ba": 1.57, "Cu": 0.55, "P": 1.26, "S": -0.86}, "mean_basin_volumes_Å3": {"Ba": 29.0, "Cu": 14.3, "P": 11.6, "S": 28.4}}, "structure": {"cell": {"a": 6.139, "b": 6.161, "c": 8.112, "alpha": 70.87, "beta": 80.43, "gamma": 62.43}, "sites": [["Ba", "1a", 0, 0, 0], ["Cu", "2i", 0.2182, 0.0914, 0.3797], ["P", "2i", 0.4997, 0.5032, 0.3581], ["S", "2i", 0.195, 0.8228, 0.6596], ["S", "2i", 0.1921, 0.4873, 0.3172], ["S", "2i", 0.4969, 0.8434, 0.2115]], "relaxed_in": "r²SCAN", "starting_structure": "a calculated one from the Alexandria database"}, "ground_state": {"method": "r²SCAN", "program": "our DFT code", "energy_above_hull_meV_per_atom": 77, "magnetic_order": "none"}, "notes_on_the_results": {"notes": ["The basins leave out 2% of the cell, where the density is under 0.001 electrons per bohr³."]}, "run_times": {"this_property": ["Our DFT code, r²SCAN single point with Bader charges (11 atoms, 144 k-points): 11 s on 16 vCPUs (AMD EPYC)."]}}